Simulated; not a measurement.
{"formula": "Ba10MnRu4O20", "space_group": "I4/mmm", "property": "Mössbauer parameters", "of": {"nucleus": "99Ru"}, "method": {"name": "r²SCAN", "program": "dft", "known_error": "In our tests its isomer shifts missed 11 measured ones by 0.06 mm/s on average, of a range of 1.9."}, "notes": ["The hyperfine field rests on the calculated magnetic order, leaves out its orbital and dipolar parts, which can be as large, and isn't given as a value. In our tests on two oxides, with parallel spins, it was 0.9 and 2.9 times the measured one.", "The isomer shift is against Ru metal, from the density at the nucleus by a straight line that is fitted to the measured shifts of 11 sites. Four of those are complex ions, which we calculated in salts of our own choice. We haven't compared this nucleus's calculated couplings with measured ones.", "The gradients are those of the magnetic state, whose order, uneven filling of the orbitals or slight distortion can give a site a gradient or an asymmetry that the structure's symmetry forbids.", "The gradient at Ru depends on how its open d shell is filled, which spin–orbit coupling, left out here, can change. In our tests on four salts of Fe with nearly degenerate d orbitals, the splittings were mostly 1.6 to 3 times too large.", "The remaining notes are on the crystal's structure and ground state.", "r²SCAN+U can choose the wrong magnetic order, or give one to a crystal that really has none."], "caution": "The crystal's structure or ground state is in some doubt; see the notes after the results.", "values": {"sites": {"Ru1": {"isomer_shift_mm_per_s": -0.37, "quadrupole_coupling_mm_per_s": -0.55, "Vzz_1e21_V_per_m2": -7.04, "asymmetry": 0, "Vzz_axis": "along c (towards a neighbouring O)", "contact_hyperfine_field_T": null}, "Ru2": {"isomer_shift_mm_per_s": -0.31, "quadrupole_coupling_mm_per_s": -0.5, "Vzz_1e21_V_per_m2": -6.41, "asymmetry": 0, "Vzz_axis": "along c (towards a neighbouring O)", "contact_hyperfine_field_T": null}}, "mean_isomer_shift_mm_per_s": -0.34}, "structure": {"cell": {"a": 4.009, "c": 66.518}, "sites": [["Ba", "4e", 0, 0, 0.0692], ["Ba", "4e", 0, 0, 0.1283], ["Ba", "4e", 0, 0, 0.2711], ["Ba", "4e", 0, 0, 0.3293], ["Ba", "4e", 0, 0, 0.4727], ["Mn", "2a", 0, 0, 0], ["Ru", "4e", 0, 0, 0.1998], ["Ru", "4e", 0, 0, 0.4006], ["O", "4c", 0, 0.5, 0], ["O", "4e", 0, 0, 0.0298], ["O", "4e", 0, 0, 0.169], ["O", "4e", 0, 0, 0.2305], ["O", "4e", 0, 0, 0.3701], ["O", "4e", 0, 0, 0.4304], ["O", "8g", 0, 0.5, 0.0995], ["O", "8g", 0, 0.5, 0.1998]], "relaxed_in": "r²SCAN+U (U = 1.7 eV on Mn)", "starting_structure": "a guess, made by putting other elements into another crystal's structure, and relaxing or resizing it with learned potentials"}, "ground_state": {"method": "r²SCAN+U", "program": "dft", "energy_above_hull_meV_per_atom": 14, "magnetic_order": "ferromagnetic", "kind_of_order_is_decided_in_this_method": false}, "notes_on_the_results": {"notes": ["The parameters are for atoms at rest. Velocities are for the γ ray of 89.4 keV. They are calculated without the U, on the structure and in the magnetic order that r²SCAN+U gave. The coupling is eQVzz, for the excited level's tabulated quadrupole moment Q of +231 mb (Stone, IAEA, INDC(NDS)-0833, 2021). A site's number counts its element's sites in the structure's order.", "At Ru1, a coarser mesh of k-points changes the quadrupole coupling by 0.05 mm/s.", "At Ru1 the calculation gives a contact hyperfine field of −35.5 T, counted as positive along the crystal's net spin moment.", "At Ru2, a coarser mesh of k-points changes the quadrupole coupling by 0.07 mm/s.", "At Ru2 the calculation gives a contact hyperfine field of −40.2 T, counted as positive along the crystal's net spin moment.", "By Löwdin's projections, Ru1's d orbitals hold 6.27 electrons, and dxy + dx²−y² − (dxz + dyz)/2 − dz² is −0.07, with z along the axis of Vzz; Ru2's d orbitals hold 6.21 electrons, and dxy + dx²−y² − (dxz + dyz)/2 − dz² is +0.02, with z along the axis of Vzz. These counts move charge from anions to cations, so they compare only between sites with like neighbours, and to about 0.03 electron. A positive imbalance makes Vzz more positive, but uneven p orbitals, which aren't counted, often outweigh it.", "The remaining notes are on the crystal's structure and ground state.", "The magnetic order is undecided, since the lowest states are too close to rank with confidence.", "The electrons with a U may settle in several states, and this is the lowest that a search found in this cell.", "The crystal comes out as a metal with its U, which suits insulators: a U favours moments, and an order of charges or orbitals that would open a gap can be missed.", "The ground state leaves out spin–orbit coupling, which is strong on Ru, and can change or remove the moments, and with them the order and any gap."]}, "run_times": {"this_property": ["r²SCAN single point, 3 runs (35 atoms, spin-polarised): from 57 s (49 k-points) to 2.7 min (169 k-points) on 16 vCPUs (AMD EPYC), summing to 5.0 min.", "r²SCAN single point with electric field gradients, 2 runs (35 atoms, spin-polarised): 2.0 min (121 k-points) and 2.0 min (225 k-points) on 16 vCPUs (AMD EPYC).", "Together these used 2.4 vCPU-hours."]}}